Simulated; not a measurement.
{"formula": "CsZnBr3", "space_group": "C2/m", "property": "relaxed structure and formation energy", "method": {"name": "r²SCAN+rVV10", "program": "dft"}, "notes": ["A learned potential took the relaxation's first steps, and DFT finished it. No distortion of lower symmetry was looked for, except any that an order of spins or orbitals brings, so the crystal may be unstable against one.", "The hull is built from a list of measured and predicted phases of these elements, in the same method. Most of those were relaxed by a learned potential and then loosely by DFT, which in a few left the potential's cell as it was.", "A label such as Br1 counts that element's sites, in the structure's order.", "The formation energy is relative to bcc Cs, hcp Zn and solid Br₂.", "The gap of a halide in r²SCAN+rVV10 is typically 25 to 35% too narrow, by our tests."], "caution": "Some of these results are doubtful; see the notes after them.", "structure": {"cell": {"a": 11.791, "b": 10.12, "c": 5.748, "beta": 90.12}, "sites": [["Cs", "4i", 0.1777, 0, 0.7397], ["Zn", "4g", 0, 0.3379, 0], ["Br", "4i", 0.3912, 0, 0.2294], ["Br", "8j", 0.1194, 0.2111, 0.2426]], "relaxed_in": "r²SCAN+rVV10", "before_relaxation": {"source": "a calculated one from the Open Quantum Materials Database", "space_group": "C2/m", "cell": {"a": 12.553, "b": 10.414, "c": 5.945, "beta": 90.46}, "sites": [["Cs", "4i", 0.185, 0, 0.7386], ["Zn", "4g", 0, 0.3374, 0], ["Br", "4i", 0.3956, 0, 0.2162], ["Br", "8j", 0.1172, 0.2126, 0.2314]]}}, "values": {"formation_energy_eV_per_atom": -1.481, "energy_above_hull_meV_per_atom": 0, "cohesive_energy_eV_per_atom": 2.86, "band_gap_eV": 4.26, "gap_is_direct": true, "least_direct_gap_eV": 4.26, "density_g_per_cm3": 4.24, "volume_Å3_per_atom": 34.29, "magnetic_order": "none", "dimensions_of_bonding": 3, "is_polar": false, "nearest_neighbours_Å": {"Zn–Br": 2.36, "Cs–Br": 3.63}, "neighbours": {"Cs": "10 Br at 3.63 to 4.10 Å", "Zn": "4 Br (2 at 2.36 and 2 at 2.47 Å) [ZnBr₄ tetrahedron, angles 97 to 114°]", "Br1": "2 Zn at 2.47 Å (83° apart) and 2 Cs at 3.77 and 3.87 Å", "Br2": "1 Zn at 2.36 Å and 4 Cs at 3.63 to 4.10 Å"}, "shortest_distances_of_other_pairs_Å": {"Zn–Zn": 3.28}, "lowest_mixture_of_other_formulas": [{"formula": "Cs2ZnBr4", "space_group": "Pnma", "share_of_atoms": 0.7, "formation_energy_eV_per_atom": -1.683, "structure_is_from": "the Materials Project"}, {"formula": "ZnBr2", "space_group": "I4_1/acd", "share_of_atoms": 0.3, "formation_energy_eV_per_atom": -1.011, "structure_is_from": "the Materials Project"}], "energy_above_that_mixture_meV_per_atom": 0}, "notes_on_the_results": {"notes": ["Through its 4 Br, Zn shares an edge with 1 Zn. That count leaves out Cs.", "Learned potentials relaxed some other structures of this formula and put them higher, and DFT didn't calculate them, so one may still be lower. The nearest is in space group P6_3/mmc, and is estimated to lie about 30 meV per atom higher.", "The relaxed crystal is itself among the listed phases, one from OQMD.", "No moments survive from a start with parallel spins.", "The band gap is direct, at Γ."], "on_the_method": {"known_error": "On compounds with a large volume per atom in our tests, it missed measured formation enthalpies by 0.06 eV per atom and volumes by 1.7% on average. Its competing phases and elements may have used any of our builds. Put on one zero, their energies agreed within 0.13 meV per atom in nine of ten, but about one magnetic run in fifty ended in another state."}}, "run_times": {"relaxation_and_ground_state": ["The learned potential PET-MAD, first guess at the structure, which DFT may not use (10 atoms): 11 s on 4 vCPUs (Intel Xeon).", "r²SCAN+rVV10 single point (10 atoms, 30 k-points, spin-polarised): 17 s on 4 vCPUs (Intel Xeon).", "r²SCAN+rVV10 single point (10 atoms, 120 k-points): 5 s on 16 vCPUs (AMD EPYC).", "r²SCAN+rVV10 relaxation (10 atoms, 30 k-points, 7 steps): 8 s on 16 vCPUs (AMD EPYC).", "r²SCAN+rVV10 single point with band energies (10 atoms, 30 k-points, bands at 71 k-points): 6 s on 16 vCPUs (AMD EPYC).", "r²SCAN+rVV10 single point with band energies (10 atoms, 30 k-points, bands at 5 k-points): 11 s on 4 vCPUs (Intel Xeon).", "Together these used 7.7 vCPU-minutes."]}}